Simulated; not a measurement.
{"formula": "Cr2S2BrCl", "space_group": "Pmm2", "property": "Bader charges", "method": {"name": "r²SCAN+rVV10, with Bader's analysis of the density", "program": "our DFT code", "known_error": "In our tests on over 100 crystals, our DFT code's and VASP's mean charges of an element differed by 0.01 e in the median, and by about 0.3 e at most, in perchlorates, where our DFT code's match a calculation with all the electrons."}, "notes": ["Sites are numbered by element in the order of the structure's list, and are given only where an element's atoms differ by 0.05 e or more.", "A Bader charge is not an oxidation state: in a salt it's usually smaller, and in an alloy it also counts how the atoms share the space.", "Our own script averages the atoms' charges, and gives any maximum of the density on a bond between two like atoms of a non-metal or metalloid to those atoms.", "The remaining notes are on the crystal's structure and ground state.", "Without a U, the gap in r²SCAN+rVV10 of a compound with moments on an open d shell can be several times too narrow.", "r²SCAN+rVV10 can choose the wrong magnetic order, or give one to a crystal that really has none."], "caution": "The crystal's structure or ground state is in some doubt; see the notes after the results.", "structure": {"cell": {"a": 3.48, "b": 4.754, "c": 7.639}, "sites": [["Cr", "1a", 0, 0, 0], ["Cr", "1d", 0.5, 0.5, 0.2654], ["S", "1b", 0, 0.5, 0.0524], ["S", "1c", 0.5, 0, 0.2136], ["Br", "1b", 0, 0.5, 0.4993], ["Cl", "1c", 0.5, 0, 0.7889]], "relaxed_in": "r²SCAN+rVV10", "starting_structure": "a calculated one from the Materials Project"}, "values": {"mean_charges_e": {"Cr": 1.46, "S": -0.9, "Br": -0.51, "Cl": -0.6}, "charges_of_unlike_sites_e": {"Cr1": 1.48, "Cr2": 1.43}, "mean_basin_volumes_Å3": {"Cr": 9.6, "S": 22.8, "Br": 33.1, "Cl": 28.4}}, "ground_state": {"method": "r²SCAN+rVV10", "program": "our DFT code", "energy_above_hull_meV_per_atom": 2, "magnetic_order": "ferromagnetic", "kind_of_order_is_decided_in_this_method": false}, "notes_on_the_results": {"notes": ["The remaining notes are on the crystal's structure and ground state.", "The magnetic order is undecided, since the lowest states are too close to rank with confidence.", "The gap depends on the order: in r²SCAN+rVV10 and on the same k-points, another state, with opposed spins and no net moment, has a gap that is 0.13 eV wider."]}, "run_times": {"this_property": ["Our DFT code, r²SCAN+rVV10 single point with Bader charges (6 atoms, 320 k-points, spin-polarised): 84 s on 4 vCPUs (Intel Xeon)."]}}